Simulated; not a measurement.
{"title": "K dissolved in V₂N", "series": ["Guests in V₂N, on the V site", "K in conducting nitrides, on a metal's site"], "method": "Plane-wave PAW DFT in our DFT code, in a neutral periodic cell of the ideal crystal, of fixed size, at 0 K, with no zero-point energy or spin–orbit coupling. The learned potential PET-MAD-S 1.6 proposed starting structures, and gives none of the values. r²SCAN relaxed them with quicker settings: a 2×2×2 k-mesh, a smearing of 0.2 eV, coarser grids, larger cores for a host's late metals, and plane waves that fade out around 390 eV. r²SCAN's energies are single points at those structures, on a 6×6×6 mesh (interpolated from a coarser one) with that cutoff at 510 eV and a search for lower electronic and magnetic states, and are extrapolated from a smearing of 0.1 eV to none. PBEsol, RPBE and optB86b-vdW gave single points on the coarse mesh, with spin only where r²SCAN has moments and with those structures stretched to each one's own lattice, and take r²SCAN's correction for the mesh.", "definitions": "A solution energy is that of putting one guest atom in the crystal, and is positive where that costs energy. The guest comes from body-centred cubic K. A removed host atom goes to a reservoir at either of two limits. Each is where the host meets that pure element (body-centred cubic V; N₂ gas) or, if that comes first, where the other element's vacancies cost nothing. Each method has its own limits, which are named as in r²SCAN. These are outer bounds, which ignore antisites, the host's other compounds and any that the guest would form. A relaxation volume is by how much the defect would swell the crystal at a fixed shape (which the bulk modulus also assumes), from the cell's pressure. The strain energy is roughly what that swelling would take off the solution energy, and hasn't been taken off. A route's highest saddle includes the making of any vacancy, and so is its activation energy in equilibrium, along its easiest direction. Routes and sites that aren't listed aren't compared, and may be lower.", "known_errors": "These solution energies haven't been checked against measurements. In compounds, activation energies were on average 51% off the measured ones, and 9 of 10 were too high. That misses our mark for the values. In tests, a final mesh 1.6 times as dense moved 9 solution energies by 0.03 eV on average (0.9% of their size, and 0.06 eV at most). Cells of twice the size moved 15 solution energies by 0.05 eV on average (1.4% of their size, and 0.19 eV at most). VASP in our DFT code's place moved 9 solution energies by 0.01 eV on average (0.3% of their size, and 0.03 eV at most).", "host": {"name": "V₂N", "structure": "ε-Fe₂N type, a hexagonal metal with half its octahedral holes filled", "space_group": "P-31m (162)", "r²SCAN lattice constants, Å": [4.876, 4.876, 4.515], "r²SCAN bulk modulus, GPa": 287, "supercell": "108 sites, at least 10.75 Å from their images", "formation energy, eV per atom": {"r²SCAN": -1.1, "PBEsol": -1.12, "RPBE": -0.85, "optB86b-vdW": -1.1}, "r²SCAN mean Bader charges, e": {"V": 0.89, "N": -1.79}, "r²SCAN chemical potentials, in eV from the pure elements'": {"V-rich": {"V": 0.0, "N": -3.29}, "N-rich": {"V": -1.64, "N": 0.0}}}, "sites": {"on the V site": {"solution energy, eV": {"against pure V": {"r²SCAN": 7.18, "PBEsol": 7.15, "RPBE": 7.15, "optB86b-vdW": 6.85}, "V-rich": {"r²SCAN": 7.18, "PBEsol": 7.15, "RPBE": 7.15, "optB86b-vdW": 6.85}, "N-rich": {"r²SCAN": 5.53, "PBEsol": 5.46, "RPBE": 5.87, "optB86b-vdW": 5.21}}, "agreement": "r²SCAN, PBEsol, RPBE and optB86b-vdW put its value against pure V from 6.85 to 7.18 eV, a spread of 5% of r²SCAN's value.", "in r²SCAN": {"guest's nearest atoms' distances, Å": {"N": [2.26, 2.3, 2.3], "V": [2.64, 2.68, 2.68, 2.71, 2.71, 2.93, 2.93]}, "guest's Bader charge, e": 0.48, "guest's Bader volume, Å³": 12.2, "guest's moment, μB": 0.0, "relaxation volume, Å³": 10.9, "those distances in the perfect crystal, Å": {"N": [1.98, 1.98, 1.98]}, "guest's distance from the site, Å": 0.46, "largest move of a host atom, Å": 0.37, "strain energy of the fixed cell, eV": 0.09, "atoms around the guest (x y z from it, Å)": "N -1.05 1.81 0.87; N -1.00 -1.28 -1.62; N 1.62 0.23 -1.62; V 0.79 -1.36 2.12; V -1.83 0.32 1.92; V 0.64 1.75 1.92; V -0.20 -2.67 -0.42; V 2.42 -1.16 -0.42; V -2.63 -1.23 -0.45; V 2.38 1.66 -0.45; N 1.45 -2.51 0.68; V 0.67 -1.17 -2.66; V -2.63 1.68 -0.31; V -0.14 3.12 -0.31; V -1.77 0.16 -2.69; V 0.75 1.62 -2.69; N -0.97 -1.14 3.00; N 1.47 0.27 3.00"}}}, "compared": {"V-rich": {"each route's highest saddle over the guest on its lowest site, or in a pair with a vacancy where that lies lower, eV": {"by V vacancies": {"r²SCAN": 4.55, "PBEsol": 4.84, "RPBE": 4.36, "optB86b-vdW": 4.6}}, "such a pair's depth under the lowest site, with its vacancy paid for and with no clusters, eV": {"on V sites": {"r²SCAN": 0.11, "PBEsol": -0.18, "RPBE": 0.17, "optB86b-vdW": -0.1}}}, "N-rich": {"each route's highest saddle over the guest on its lowest site, or in a pair with a vacancy where that lies lower, eV": {"by V vacancies": {"r²SCAN": 4.55, "PBEsol": 4.66, "RPBE": 4.36, "optB86b-vdW": 4.49}}, "such a pair's depth under the lowest site, with its vacancy paid for and with no clusters, eV": {"on V sites": {"r²SCAN": 1.75, "PBEsol": 1.51, "RPBE": 1.45, "optB86b-vdW": 1.54}}}}, "run_times": ["r²SCAN relaxation of the perfect supercell, in our DFT code (108 atoms): 55 s on 16 vCPUs (AMD EPYC).", "r²SCAN single points at the full cutoff, on the fine mesh with a search for lower electronic states, and on the coarse mesh, in our DFT code (108 atoms): 657 s on 16 vCPUs (AMD EPYC).", "single points in PBEsol, RPBE, optB86b-vdW, in our DFT code (108 atoms): 103 s on 8 vCPUs (AMD EPYC).", "relaxations of a reference crystal or molecule in each functional, in our DFT code, 8 runs (1 to 9 atoms): 7 to 49 s each on 8 vCPUs (AMD EPYC).", "a search for single sites' forms with the learned potential PET-MAD-S 1.6, which only proposes structures (108 atoms): 53 s on 4 vCPUs (Intel Xeon).", "r²SCAN relaxations of one site, in our DFT code (108 atoms): 109 s on 8 vCPUs (AMD EPYC 9755).", "r²SCAN single points at the full cutoff, on the fine mesh with a search for lower electronic states, and on the coarse mesh, in our DFT code (108 atoms): 39 s on one H100.", "single points in PBEsol, RPBE, optB86b-vdW, in our DFT code (108 atoms): 12 s on one H100."]}